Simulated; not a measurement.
{"formula": "La2Rh8As", "space_group": "Amm2", "property": "Bader charges", "method": {"name": "r²SCAN, with Bader's analysis of the density", "program": "our DFT code", "known_error": "In our tests on over 100 crystals, our DFT code's and VASP's mean charges of an element differed by 0.01 e in the median, and by about 0.3 e at most, in perchlorates, where our DFT code's match a calculation with all the electrons."}, "notes": ["Sites are numbered by element in the order of the structure's list, and are given only where an element's atoms differ by 0.05 e or more.", "A Bader charge is not an oxidation state: in a salt it's usually smaller, and in an alloy it also counts how the atoms share the space.", "Our own script averages the atoms' charges, and gives any maximum of the density on a bond between two like atoms of a non-metal or metalloid to those atoms.", "Electrons between the atoms, as in an electride, count as an atom's unless the density has a maximum there."], "structure": {"cell": {"a": 4.227, "b": 17.446, "c": 5.299}, "sites": [["La", "4d", 0, 0.1205, 0], ["Rh", "2a", 0, 0, 0.4923], ["Rh", "2b", 0.5, 0, 0.1701], ["Rh", "4d", 0, 0.2051, 0.4969], ["Rh", "4e", 0.5, 0.1172, 0.4888], ["Rh", "4e", 0.5, 0.2469, 0.75], ["As", "2b", 0.5, 0, 0.7294]], "relaxed_in": "r²SCAN", "starting_structure": "a calculated one, made by putting other elements into a structure from the Materials Project or the Crystallography Open Database and relaxing it with the learned potential PET-OMat"}, "values": {"mean_charges_e": {"La": 1.61, "Rh": -0.38, "As": -0.18}, "charges_of_unlike_sites_e": {"Rh1": -0.34, "Rh2": -0.62, "Rh3": -0.35, "Rh4": -0.35, "Rh5": -0.35}, "mean_basin_volumes_Å3": {"La": 20.0, "Rh": 17.4, "As": 16.3}}, "ground_state": {"method": "r²SCAN", "program": "our DFT code", "energy_above_hull_meV_per_atom": 31, "magnetic_order": "none"}, "run_times": {"this_property": ["Our DFT code, r²SCAN single point with Bader charges (11 atoms, 448 k-points): 93 s on 4 vCPUs (AMD EPYC)."]}}